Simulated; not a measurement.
{"formula": "CoMnO4", "space_group": "Pmc2_1", "property": "phonon spectrum", "method": {"name": "harmonic phonons by finite displacements in r²SCAN+U+rVV10", "program": "The DFT code for the forces and phonopy 4.13 for the interpolation, with our own scripts for the force constants and sums", "known_error": "In our tests of r²SCAN on magnetic insulators, mostly with a U, the highest optical frequency at Γ, without any longitudinal shift, was typically 1% from the measured one and at worst 35% (17 crystals), and the entropy, which lacks the spins' part, up to 22% too low (4)."}, "notes": ["The force constants are from frozen waves at 10 distinct wavevectors, on a superlattice that is at least 9 Å across.", "The LO–TO splitting is from Born charges and ε∞ found by perturbation theory with PBEsol+U, on the crystal as relaxed in PBEsol+U, with a U of 3.32 eV on Co and 3.9 eV on Mn, so the longitudinal modes and the highest frequency are less sure than the rest.", "The optical frequencies at Γ are without the shift of the longitudinal modes.", "The sums over the modes are given whether or not the crystal survives to each temperature, and leave out anharmonicity, thermal expansion and the spins' part.", "An instability between the calculated wavevectors could be missed, as could a weak one to a uniform strain.", "The Debye temperature is that of a Debye spectrum with the same mean frequency, and can lie far from the usual one, which rests on the sound waves.", "The dispersion's lines are in the reciprocal axes of the conventional cell, and run from Γ up to the wave that doubles the primitive cell. A point with * is interpolated, which is least sure for the lowest branches, and can make a real mode imaginary. At ζ = 0 the longitudinal modes have their shift for that direction. On a superlattice under 10 Å across, a low mode with * can be off by half or more, as one was in our test of HfVGe.", "Wavevectors q are in the reciprocal axes of the conventional cell.", "The remaining notes are on the crystal's structure and ground state.", "In our tests on oxides, the gap in r²SCAN with a U missed measured ones by 0.5 eV on average, and was about as often too wide as too narrow.", "r²SCAN+U+rVV10 can choose the wrong magnetic order, or give one to a crystal that really has none."], "caution": "Some of these results are doubtful; see the notes after them.", "values": {"has_imaginary_modes": false, "highest_frequency_cm-1": 708, "optical_frequencies_at_gamma_cm-1": [38, 40, 78, 201, 209, 279, 280, 407, 409, 423, 427, 453, 462, 497, 503, 519, 523, 524, 525, 528, 531, 545, 545, 561, 564, 572, 582, 598, 610, 618, 621, 630, 636], "highest_longitudinal_frequency_at_gamma_cm-1": 708, "frequencies_at_zone_boundary_cm-1": {"q = (0, 0, 1/2)": [27, 27, 28, 28, 55, 55, 205, 205, 279, 279, 408, 408, 425, 425, 458, 458, 500, 500, 521, 521, 524, 524, 529, 529, 545, 545, 562, 562, 577, 577, 613, 613, 619, 619, 635, 635], "q = (0, 1/2, 0)": [101, 103, 114, 114, 156, 158, 186, 187, 267, 268, 272, 272, 442, 444, 482, 483, 523, 525, 526, 528, 530, 531, 547, 550, 551, 557, 569, 572, 577, 577, 592, 596, 658, 665, 687, 689], "q = (0, 1/2, 1/2)": [105, 105, 112, 112, 157, 157, 187, 187, 268, 268, 271, 271, 443, 443, 483, 483, 524, 524, 528, 528, 530, 530, 550, 550, 551, 551, 568, 568, 577, 577, 596, 596, 673, 673, 678, 678], "q = (1/2, 0, 0)": [184, 187, 193, 197, 304, 305, 335, 336, 384, 388, 388, 393, 405, 405, 474, 479, 480, 485, 500, 502, 506, 508, 553, 554, 560, 568, 573, 576, 580, 584, 586, 587, 603, 611, 641, 643], "q = (1/2, 0, 1/2)": [186, 186, 195, 195, 304, 304, 335, 335, 386, 386, 390, 390, 405, 405, 476, 476, 482, 482, 501, 501, 507, 507, 553, 553, 565, 565, 576, 576, 578, 578, 586, 586, 609, 609, 642, 642], "q = (1/2, 1/2, 0)": [202, 207, 210, 214, 276, 277, 300, 301, 405, 406, 418, 420, 427, 433, 447, 447, 476, 477, 488, 491, 505, 514, 519, 526, 546, 548, 558, 561, 591, 593, 614, 621, 622, 629, 631, 633], "q = (1/2, 1/2, 1/2)": [206, 206, 210, 210, 276, 276, 300, 300, 405, 405, 419, 419, 430, 430, 447, 447, 476, 476, 489, 489, 510, 510, 523, 523, 547, 547, 558, 558, 593, 593, 620, 620, 625, 625, 631, 631]}, "dispersion_cm-1": {"(ζ, 0, 0)": {"ζ = 0": [0, 0, 0, 38, 40, 78, 201, 209, 279, 285, 407, 409, 423, 427, 453, 462, 497, 516, 519, 523, 524, 525, 528, 531, 545, 561, 564, 572, 582, 598, 610, 618, 621, 630, 636, 692], "ζ = 1/4*": [83, 92, 154, 159, 210, 210, 235, 237, 367, 367, 384, 385, 459, 460, 463, 465, 485, 490, 508, 509, 526, 529, 538, 540, 562, 565, 573, 577, 582, 589, 593, 600, 613, 617, 654, 683], "ζ = 1/2": [184, 187, 193, 197, 304, 305, 335, 336, 384, 388, 388, 393, 405, 405, 474, 479, 480, 485, 500, 502, 506, 508, 553, 554, 560, 568, 573, 576, 580, 584, 586, 587, 603, 611, 641, 643]}, "(0, ζ, 0)": {"ζ = 0": [0, 0, 0, 38, 40, 78, 201, 209, 279, 280, 409, 411, 423, 427, 453, 462, 497, 503, 523, 524, 525, 528, 531, 545, 545, 547, 564, 572, 582, 598, 610, 618, 621, 630, 636, 708], "ζ = 1/4*": [41, 83, 83, 93, 140, 150, 168, 176, 245, 248, 364, 371, 433, 437, 483, 488, 490, 496, 526, 531, 531, 533, 544, 546, 550, 552, 571, 579, 585, 598, 599, 613, 629, 646, 661, 703], "ζ = 1/2": [101, 103, 114, 114, 156, 158, 186, 187, 267, 268, 272, 272, 442, 444, 482, 483, 523, 525, 526, 528, 530, 531, 547, 550, 551, 557, 569, 572, 577, 577, 592, 596, 658, 665, 687, 689]}, "(0, 0, ζ)": {"ζ = 0": [0, 0, 0, 38, 40, 78, 201, 209, 279, 280, 407, 409, 423, 427, 453, 462, 497, 503, 519, 523, 524, 525, 528, 531, 545, 545, 561, 564, 572, 582, 610, 610, 619, 621, 633, 636], "ζ = 1/4*": [15, 15, 29, 35, 37, 72, 202, 208, 279, 279, 407, 408, 423, 426, 454, 461, 498, 502, 520, 523, 523, 524, 528, 530, 545, 545, 561, 564, 573, 580, 612, 612, 619, 620, 634, 636], "ζ = 1/2": [27, 27, 28, 28, 55, 55, 205, 205, 279, 279, 408, 408, 425, 425, 458, 458, 500, 500, 521, 521, 524, 524, 529, 529, 545, 545, 562, 562, 577, 577, 613, 613, 619, 619, 635, 635]}}, "density_of_states": {"bin_width_cm-1": 40, "percent_of_modes": [0, 2, 3, 3, 5, 5, 3, 3, 3, 4, 4, 7, 12, 17, 14, 7, 6, 1]}, "mean_frequency_cm-1": 446, "mean_frequency_by_element_cm-1": {"Co": 342, "Mn": 332, "O": 500}, "debye_temperature_of_the_mean_frequency_K": 855, "widest_gap_cm-1": 0, "zero_point_energy_meV_per_atom": 82.9, "vibrational_free_energy_meV_per_atom": {"50 K": 83, "100 K": 82, "200 K": 77, "298 K": 67, "600 K": 1, "1000 K": -139}, "vibrational_entropy_J_per_K_mol_atoms": {"50 K": 0.6, "100 K": 2.3, "200 K": 7.5, "298 K": 13.3, "600 K": 27.3, "1000 K": 39.3}, "isochoric_heat_capacity_J_per_K_mol_atoms": {"50 K": 1.3, "100 K": 4.2, "200 K": 11.7, "298 K": 16.9, "600 K": 22.5, "1000 K": 24.0}, "isochoric_specific_heat_at_298_K_J_per_g_K": 0.571, "mean_on_site_force_constant_N_per_m": {"Co": 516, "Mn": 449, "O": 252}, "rms_displacement_along_one_axis_at_298_K_Å": {"Co": 0.068, "Mn": 0.07, "O": 0.078}, "rms_displacement_along_one_axis_at_0_K_Å": {"Co": 0.035, "Mn": 0.037, "O": 0.051}, "rms_displacement_by_axis_at_298_K_Å": {"Co": {"a": 0.053, "b": 0.055, "c": 0.09}, "Mn": {"a": 0.055, "b": 0.056, "c": 0.093}, "O": {"a": 0.07, "b": 0.07, "c": 0.092}}}, "structure": {"cell": {"a": 2.845, "b": 4.896, "c": 8.76}, "sites": [["Co", "2a", 0, 0.1686, 0], ["Mn", "2b", 0.5, 0.3313, 0.5002], ["O", "2a", 0, 0.162, 0.3923], ["O", "2a", 0, 0.4992, 0.1081], ["O", "2b", 0.5, 0.0054, 0.107], ["O", "2b", 0.5, 0.3321, 0.8929]], "relaxed_in": "r²SCAN+U+rVV10 (U = 2.3 eV on Co and 1.7 eV on Mn)", "starting_structure": "a calculated one from the Materials Project"}, "ground_state": {"method": "r²SCAN+U+rVV10", "program": "dft", "energy_above_hull_meV_per_atom": 145, "magnetic_order": "ferromagnetic"}, "notes_on_the_results": {"notes": ["The zone's boundary is listed only where a wave doubles the cell. The softest mode there has 36% of its kinetic energy on O, 33% on Co and 31% on Mn, and moves the atoms mostly along b.", "The spectrum has no gap wider than 6 cm⁻¹.", "The displacements are rough, since they rest on long waves that slide layers, chains or molecules past one another.", "The forces are those of its calculated ferromagnetic order at 0 K.", "The remaining notes are on the crystal's structure and ground state.", "The crystal's relaxation moved far from the starting structure.", "The crystal's relaxation began in space group P2_1 with 12 atoms in the primitive cell, and ended within 0.03 Å of the higher symmetry of space group Pmc2_1.", "Another structure of this formula, one from the Materials Project in space group Cmmm, lies 53 meV per atom below the crystal."]}, "run_times": {"this_property": ["r²SCAN+U+rVV10 single point (12 atoms, 192 k-points, spin-polarised): 42 s on 4 vCPUs (Intel Xeon).", "r²SCAN+U+rVV10 single point, 132 runs (spin-polarised): from 16 s (12 atoms, 192 k-points) to 6.5 min (48 atoms, 48 k-points) on 16 vCPUs, summing to 3.1 h.", "PBEsol+U single point, 4 runs (12 atoms, spin-polarised): from 7 s (48 k-points, light settings) to 17 s (72 k-points) on 4 vCPUs (AMD EPYC), summing to 44 s.", "PBEsol+U search for the lowest filling of the orbitals, 2 runs (12 atoms, 30 k-points, spin-polarised, light settings): 11 to 72 s each on 4 vCPUs (AMD EPYC).", "PBEsol+U relaxation, 2 runs (12 atoms, spin-polarised): 14 s (64 k-points, 2 steps) and 39 s (72 k-points, 9 steps) on 4 vCPUs (AMD EPYC).", "PBEsol+U relaxation (12 atoms, 288 k-points, spin-polarised, 2 steps): 18 s on 16 vCPUs (AMD EPYC).", "PBEsol+U single point with band energies (12 atoms, 288 k-points, bands at 99 k-points, spin-polarised): 19 s on 16 vCPUs (AMD EPYC).", "PBEsol+U single point with band energies, 2 runs (12 atoms, 288 k-points, spin-polarised): 25 s (bands at 15 k-points) and 29 s (bands at 30 k-points) on 4 vCPUs (AMD EPYC).", "PBEsol+U DFPT permittivity and Born charges with their ground state (12 atoms, 160 k-points, 640-point k-mesh for the field's response in a reduced basis, 1,440-point k-mesh for the sum of the electric susceptibility, spin-polarised): 5.0 min on 16 vCPUs (Intel Xeon).", "phonopy, phonon spectrum and thermal properties from given force constants (12 atoms): 4 s on 4 vCPUs (AMD EPYC).", "phonopy, phonon density of states from given force constants (12 atoms): 3 s on 4 vCPUs (AMD EPYC).", "phonopy, phonon dispersion from given force constants (12 atoms): 2 s on 4 vCPUs (AMD EPYC).", "Together these used 51 vCPU-hours."]}}